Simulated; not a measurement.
{"formula": "Tl2P2S6", "space_group": "Immm", "property": "Seebeck coefficient against doping and temperature", "of": {"carriers": "holes"}, "method": {"name": "Boltzmann equation at a constant relaxation time, on r²SCAN's bands with spin–orbit coupling", "program": "The DFT code and BoltzTraP2 26.3.1", "known_error": "In our only tests with gaps over 1 eV in r²SCAN, on three oxides and TiCoSb, whose gaps reach 2.2 eV, it fell short of all 14 measured coefficients, typically by a third."}, "notes": ["BoltzTraP2 interpolated the bands from 185 k-points that symmetry leaves distinct, and misses further points near the edges by about 1 meV.", "Each mass is that of one parabolic band with as many holes and the same conductivity or Seebeck coefficient.", "While one sign of carrier conducts, the coefficient depends on how the relaxation time changes with energy, and not on its length. The second set of values has scattering in proportion to the density of states, which in doped crystals missed measurements by more, nearly always falling short, and sometimes had the wrong sign.", "The highest power factor is sought among the dopings of 10¹⁷ to 10²¹ per cm³ that give the coefficient the carriers' own sign, and leave the Fermi level within 0.5 eV of the gap.", "Doping only moves the Fermi level in the static crystal's bands, which is crude at 10²¹ per cm³. Phonon drag and polarons are left out, and whether the crystal can be so doped or so heated isn't calculated.", "The remaining notes are on the crystal's structure and ground state.", "The gap in r²SCAN is typically 20 to 30% too narrow, by our tests."], "caution": "Some of these results are doubtful; see the notes after them.", "structure": {"cell": {"a": 6.982, "b": 8.075, "c": 9.08}, "sites": [["Tl", "4g", 0, 0.2592, 0], ["P", "4i", 0, 0, 0.3374], ["S", "4h", 0, 0.1927, 0.5], ["S", "8m", 0.2406, 0, 0.2227]], "relaxed_in": "r²SCAN", "starting_structure": "a measured one from the Crystallography Open Database"}, "values": {"net_doping_per_cm3": [1e+18, 1e+19, 1e+20, 1e+21], "seebeck_coefficient_microvolt_per_K": {"300 K": [665, 467, 270, 99], "600 K": [736, 538, 340, 147], "900 K": [770, 572, 374, 176]}, "seebeck_coefficient_with_scattering_by_density_of_states_microvolt_per_K": {"300 K": [635, 436, 239, 68], "600 K": [706, 508, 310, 123], "900 K": [743, 545, 346, 151]}, "seebeck_coefficient_by_axis_microvolt_per_K": {"a": {"300 K": [642, 444, 246, 60], "600 K": [705, 506, 308, 119], "900 K": [752, 554, 356, 167]}, "b": {"300 K": [709, 512, 317, 136], "600 K": [788, 590, 392, 195], "900 K": [851, 653, 456, 264]}, "c": {"300 K": [682, 484, 288, 117], "600 K": [751, 553, 355, 157], "900 K": [775, 576, 377, 175]}}, "conductivity_over_relaxation_time_1e18_per_ohm_m_s": {"300 K": [0.017, 0.17, 1.6, 15], "600 K": [0.014, 0.14, 1.4, 13], "900 K": [0.012, 0.12, 1.2, 11]}, "conductivity_over_relaxation_time_by_axis_1e18_per_ohm_m_s": {"a": {"300 K": [0.022, 0.22, 2.1, 14], "600 K": [0.014, 0.14, 1.4, 11], "900 K": [0.011, 0.11, 1.0, 8.8]}, "b": {"300 K": [0.00077, 0.0078, 0.079, 1.0], "600 K": [0.00096, 0.0096, 0.097, 1.0], "900 K": [0.0011, 0.011, 0.11, 1.2]}, "c": {"300 K": [0.028, 0.28, 2.8, 28], "600 K": [0.027, 0.27, 2.7, 26], "900 K": [0.024, 0.24, 2.4, 22]}}, "fermi_level_below_the_valence_band_top_eV": {"300 K": [-0.15, -0.09, -0.02, 0.07], "600 K": [-0.34, -0.22, -0.1, 0.05], "900 K": [-0.55, -0.37, -0.19, 0.01]}, "conductivity_mass_in_electron_masses": {"300 K": [1.7, 1.7, 1.7, 1.9], "600 K": [2.0, 2.0, 2.0, 2.2], "900 K": [2.4, 2.4, 2.4, 2.6]}, "seebeck_mass_in_electron_masses": {"300 K": [3.8, 3.8, 3.7, 3.5], "600 K": [3.3, 3.3, 3.3, 3.0], "900 K": [2.8, 2.8, 2.8, 2.6]}, "highest_power_factor_over_relaxation_time_1e10_W_per_m_K2_s": {"300 K": 16, "600 K": 29, "900 K": 33}, "doping_at_that_power_factor_per_cm3": {"300 K": 4e+20, "600 K": 7e+20, "900 K": 9e+20}, "seebeck_coefficient_at_that_power_factor_microvolt_per_K": {"300 K": 157, "600 K": 178, "900 K": 186}, "gap_of_these_bands_eV": 2.02}, "ground_state": {"method": "r²SCAN", "program": "dft", "energy_above_hull_meV_per_atom": 0, "magnetic_order": "none"}, "notes_on_the_results": {"notes": ["The bands have a gap of 2.02 eV, against a gap of 2.02 eV without spin–orbit coupling.", "Within 0.3 eV of their top, the valence bands have maxima at the zone-boundary point k = (0, 0.5, 0.5) (one valley), at Γ (one valley, 0.25 eV lower) and at Γ (one valley, 0.29 eV lower). Here k is in the reciprocal axes of the conventional cell. Valleys with a barrier of under 15 meV between them count as one.", "The values without an axis are for grains of all orientations side by side. It can conduct under 5% as well along b as it does at best, so the coefficient there is of little use."]}, "run_times": {"this_property": ["r²SCAN+SOC single point with band energies, 3 runs (10 atoms, 45 k-points): from 13 s (bands at 33 k-points) to 24 s (bands at 125 k-points) on 16 vCPUs (AMD EPYC), summing to 51 s.", "BoltzTraP2, band interpolation and Boltzmann transport (10 atoms, 9 bands, 185 irreducible k-points): 4 s on 4 vCPUs (AMD EPYC).", "BoltzTraP2, band interpolation and search for valleys (10 atoms, 9 bands, 185 irreducible k-points): 3 s on 4 vCPUs (AMD EPYC).", "Together these used 14 vCPU-minutes."]}}